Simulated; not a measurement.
{"formula": "CePtSi", "space_group": "I4_1md", "property": "band gap", "method": {"name": "HSE06, without phonons or spin–orbit coupling", "program": "dft", "known_error": "In our tests HSE06 closed several narrow gaps, of up to 0.3 eV, and an optical one of 0.75 eV. A zero can also be false where the real crystal has a lower symmetry."}, "notes": ["The remaining notes are on the crystal's structure and ground state.", "r²SCAN leaves the 4f electron of trivalent Ce at the Fermi level, which can make an insulator a metal. A partly filled 4f shell has several states in r²SCAN, and a calculation can end in one that is up to 0.1 eV per atom above the lowest.", "r²SCAN can give a metal moments that are too large, or that the real one lacks, and can choose the wrong order."], "caution": "Some of these results are doubtful; see the notes after them.", "values": {"band_gap_eV": 0.0}, "measured": ["Measured: band gap 0 eV (a metal, no gap)."], "structure": {"cell": {"a": 4.195, "c": 14.569}, "sites": [["Ce", "4a", 0, 0, 0], ["Pt", "4a", 0, 0, 0.4127], ["Si", "4a", 0, 0, 0.5799]], "relaxed_in": "r²SCAN", "starting_structure": "a calculated one from the Materials Project"}, "ground_state": {"method": "r²SCAN", "program": "dft", "energy_above_hull_meV_per_atom": 0, "band_gap_eV": 0.0, "band_gap_with_spin_orbit_eV": 0.0, "magnetic_order": "antiferromagnetic", "kind_of_order_is_decided_in_this_method": false}, "notes_on_the_results": {"notes": ["The moments change markedly in HSE06: one on Ce is 0.99 μB and has turned over, against 0.86 μB in r²SCAN.", "The remaining notes are on the crystal's structure and ground state.", "The magnetic order is undecided, since the lowest states are too close to rank with confidence."]}, "run_times": {"this_property": ["HSE06 single point with band energies, 2 runs (24 atoms, 36 k-points, bands at 8 k-points, spin-polarised): 57 min to 2.5 h each on 32 vCPUs (AMD EPYC).", "PBEsol+U single point, with its SCF unconverged, 2 runs (24 atoms, 9 k-points, spin-polarised): 3.0 to 16 min each on 4 vCPUs (AMD EPYC).", "PBEsol+U single point (24 atoms, 9 k-points, spin-polarised): 4.8 min on 16 vCPUs (AMD EPYC).", "PBEsol+U single point (24 atoms, 9 k-points, spin-polarised): 58 s on 4 vCPUs (AMD EPYC).", "PBEsol+U search for the lowest filling of the orbitals (24 atoms, 9 k-points, spin-polarised, light settings): 3.2 min on 4 vCPUs (AMD EPYC).", "Together these used 113 vCPU-hours."]}}